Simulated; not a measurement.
{"material": "amorphous Hf₇₆Ta₁₇Zr₇ oxide", "nominal_atomic_percent": {"Hf": 24.64, "O": 67.59, "Ta": 5.51, "Zr": 2.27}, "how_its_cells_were_made": "The learned potential PET-MAD-S 1.6 cooled 6 melts of about 101 atoms (starting temperature 4100 to 4500 K) at 90 to 99 K/ps, with its pressure corrected to DFT's, to 45% of their starting temperature, and then to 300 K in a few ps. VASP, in r²SCAN+rVV10 without spin, then relaxed each glass's atoms and volume at 0 K. Springs kept the hot anions from pairing. So fast a quench leaves more disorder than a real glass has, and the composition may really crystallise or unmix.", "cell": "Number 3 of 6. One cell's values scatter about the glass's.", "atoms_in_the_cell": {"Hf": 25, "O": 66, "Ta": 4, "Zr": 3}, "structure": {"method": "A learned potential's quench, last relaxed in r²SCAN+rVV10 by our DFT code.", "cubic_cell_side_angstrom": 10.698, "positions_angstrom": {"Hf": [[1.46, 2.3, 3.6], [8.77, 3.11, 8.24], [8.56, 7.74, 5.0], [9.67, 8.61, 10.51], [4.38, 3.02, 5.69], [5.69, 8.95, 6.42], [8.36, 5.64, 2.79], [7.99, 3.51, 0.72], [3.19, 1.11, 0.38], [7.62, 10.54, 8.53], [0.55, 5.3, 4.99], [3.3, 6.33, 10.54], [3.02, 6.38, 6.91], [4.74, 1.12, 8.37], [4.88, 3.11, 2.27], [5.55, 3.95, 9.34], [8.22, 3.11, 4.79], [0.05, 6.65, 8.03], [6.78, 0.01, 0.89], [1.72, 8.75, 1.61], [4.26, 0.03, 3.39], [1.55, 1.74, 6.85], [6.22, 7.68, 1.84], [10.12, 1.12, 0.71], [1.31, 9.61, 5.22]], "O": [[4.03, 5.18, 9.15], [9.87, 6.69, 6.21], [0.25, 9.96, 0.88], [3.97, 4.89, 1.5], [7.56, 8.61, 0.48], [8.25, 1.22, 4.11], [8.82, 10.51, 10.22], [9.06, 7.02, 9.36], [2.25, 3.11, 8.31], [2.39, 6.75, 1.83], [0.22, 0.93, 5.34], [1.7, 10.45, 7.13], [7.6, 9.49, 5.43], [9.18, 10.36, 7.37], [6.95, 8.56, 8.35], [6.0, 3.52, 0.63], [0.28, 8.6, 8.96], [10.04, 9.24, 4.87], [7.46, 3.76, 2.81], [7.62, 4.39, 9.6], [5.12, 1.16, 1.56], [1.27, 5.34, 6.87], [6.67, 7.23, 5.9], [6.32, 3.62, 5.31], [4.3, 2.35, 9.95], [1.61, 8.02, 6.59], [3.62, 1.4, 6.72], [4.55, 5.17, 6.26], [5.89, 10.66, 9.89], [9.67, 2.78, 10.27], [1.53, 4.52, 3.17], [1.56, 4.82, 0.02], [1.84, 8.69, 3.57], [2.39, 0.53, 4.19], [10.22, 6.32, 3.51], [2.09, 6.76, 8.75], [5.83, 9.59, 2.32], [1.29, 1.81, 10.62], [4.24, 4.2, 3.89], [10.19, 3.65, 4.68], [4.95, 6.94, 3.24], [6.26, 5.8, 8.14], [8.1, 1.53, 1.25], [6.02, 0.07, 7.21], [5.32, 3.0, 7.61], [10.69, 1.74, 2.45], [2.93, 2.34, 2.13], [7.33, 6.01, 1.11], [4.59, 9.52, 4.91], [7.35, 1.86, 8.92], [4.07, 8.15, 7.46], [5.22, 7.14, 0.08], [8.14, 4.42, 6.89], [8.51, 1.94, 6.46], [2.52, 6.22, 4.83], [10.34, 4.75, 8.76], [7.83, 7.61, 3.14], [2.19, 3.1, 5.4], [9.59, 4.61, 1.47], [3.21, 0.04, 9.29], [2.68, 8.33, 10.53], [0.02, 7.44, 1.07], [7.89, 5.53, 4.73], [10.65, 2.26, 8.02], [3.07, 10.26, 1.68], [4.91, 1.8, 4.08]], "Ta": [[9.03, 0.23, 5.54], [3.5, 5.8, 3.22], [0.88, 3.43, 9.48], [6.56, 5.32, 6.29]], "Zr": [[7.04, 6.96, 9.59], [0.59, 5.57, 1.68], [2.28, 8.98, 8.5]]}}, "density": {"method": "The volume that VASP's r²SCAN+rVV10 gave after the learned potential's quench.", "known_error": "It was 4% from the measured density (root mean square) in 45 oxide glasses and dense films.", "g_per_cm3": 8.84}, "thermal_conductivity": {"method": "Calculated by the harmonic theory of Allen and Feldman, in r²SCAN+rVV10 without spin, by our plane-wave PAW DFT code. That relaxed the cell's atoms again at its volume, to 0.003 eV/Å, and found its force constants by perturbation theory, at 500 eV and Γ. They were interpolated to 4×4×4 wavevectors, with the long-ranged forces of the Born charges. A mode's diffusivity sums its couplings to the others by the heat flux, and we gave that sum's delta function a Gaussian's standard deviation of 1.1 meV, which is four spacings of the lower half of the modes. The modes have Bose–Einstein statistics, and the structure is frozen at every temperature. Anharmonicity, the long free paths of sound waves, any electrons' heat and a film's interfaces are left out.", "known_error": "It usually reads low, and it failed its check on films. For about 55 bulk oxide glasses at room temperature, it gave a median 0.8 of the measured value, and 0.65 to 1.1 for eight in ten. About a quarter of those were measured as diffusivities, which we multiplied by our own heat capacities. For 19 oxide and nitride films the median was 0.8 too, but that range was 0.5 to 1.6, and it predicted the changes between one laboratory's films no better than assuming none. In–Zn and In–Ga–Zn oxides read 0.45 to 0.75, and no oxide of Hf or Zr could be checked. Other temperatures are nearly unchecked, and the cold values can be much lower still, as Si₃N₄'s was at 100 K.", "cautions": ["Some of these results are doubtful; see the notes after them."], "at_300_k_w_per_m_k": 0.824, "along_x_y_and_z_at_300_k_w_per_m_k": [0.797, 0.836, 0.838], "by_temperature_w_per_m_k": {"100 K": 0.397, "150 K": 0.549, "200 K": 0.668, "250 K": 0.758, "300 K": 0.824, "400 K": 0.908, "500 K": 0.955, "600 K": 0.984}, "notes_on_the_results": {"cautions": ["In this cell, some interpolated modes away from Γ are imaginary, and are left out."]}}, "dielectric_response": {"method": "Perturbation theory in r²SCAN+rVV10 by our DFT code, on a shifted 2×2×2 mesh, with the ions' part from the harmonic modes at Γ. One soft mode can dominate that part in a cell.", "known_error": "These weren't themselves checked against measurements. In 356 oxide cells both constants were a median 2% above those of a method in VASP, whose static constant erred by about 25% against measured oxides. That one was 1.6 to 1.8 times too high for five of nine films with much La or Zr, and only 0.4 to 0.6 of the four highest measured constants, those of Nb₂O₅, SrTa₂O₆, LaLuO₃ and a bismuth borate.", "electronic_dielectric_constant": 4.4, "static_dielectric_constant": 22.9, "mean_born_charges_e": {"Hf": 5.05, "O": -2.51, "Ta": 5.86, "Zr": 5.27}}, "run_times": ["r²SCAN+rVV10 relaxation, perturbation theory with a field and Allen–Feldman sums in our DFT code (98 atoms): 778 s on 16 vCPUs (AMD EPYC)."]}